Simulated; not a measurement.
{"formula": "BaGd2CuO5", "space_group": "Pnma", "property": "relaxed structure and ground state", "method": {"name": "r²SCAN+U (U = 3 eV on Cu)", "program": "dft", "in_general": "The crystal is relaxed with density functional theory in a plane-wave PAW code, using r²SCAN+U, with spin. That is r²SCAN, a meta-GGA functional, with Dudarev's U of 1.4 eV on Ti, 1 eV on V, 1 eV on Cr, 1.7 eV on Mn, 2.5 eV on Fe, 2.3 eV on Co, 2.4 eV on Ni, 2.7 eV on Mo, 3 eV on W and 3 eV on Cu. DFT starts from a learned potential's guess (PET-MAD or PET-OMat) where that lies near the starting structure, and from the starting structure too where the guess goes far. A few collinear magnetic orders are tried wherever a moment survives, and the relaxation keeps the starting symmetry unless such an order, or an order of the orbitals, lowers it. All this is at 0 K, for perfectly ordered crystals, without zero-point energy, spin–orbit coupling or long-range dispersion forces. Each U acts on the metal's d orbitals, made orthogonal to its neighbours' orbitals. Shinagawa et al. fitted the values to oxides' enthalpies and cathodes' voltages (2026, arXiv:2611.35542), and we refitted V's and Fe's to measured enthalpies, since theirs act on other orbitals and are too strong on these. With a U the d electrons can settle in several states. So where a magnetic ion's electrons have a choice of orbitals, or a magnet has little or no gap, the DFT code searches for the lowest state within the cell. Where its orbitals have less symmetry than the crystal, the atoms are free to follow. Bonding puts some charge into orbitals that are formally empty, most often under 0.4 of an electron for each orbital and spin, but up to about 0.75 in those that point at the anions around trivalent or tetravalent Mn or Ni. So a d shell's printed occupations add up to more than its ion's count, by about 0.3 for a divalent ion in an oxide, 1 for a trivalent one, 2 for a tetravalent one, and 2 to 4.5 where it is formally empty. Cu's U is our own, since Shinagawa et al.'s fit couldn't tell it from zero. We chose 3 eV since it fits the measured enthalpies of Cu's mono- and dihalides together, and suits its oxides' gaps. Monovalent Cu's occupations add up to a little under 10, and trivalent Cu's can come close to divalent Cu's.", "caveats": ["The reference energies of O₂, F₂, Cl₂ and each metal with a U, and most values of U, were fitted to measured formation enthalpies, which may have included this crystal's.", "Copper's U was chosen here to suit its halides' measured enthalpies and its oxides' gaps, which may have included this crystal's."]}, "caution": "Some of these results are doubtful; see the notes after them.", "values": {"volume_Å3_per_atom": 14.15, "density_g_per_cm3": 7.76, "formation_energy_eV_per_atom": -2.989, "band_gap_eV": 2.02, "least_direct_gap_eV": 2.12, "magnetic_order": "antiferromagnetic", "net_spin_moment_μB_per_formula_unit": 0.0, "largest_atomic_spin_moment_μB": 6.87}, "structure": {"cell": {"a": 12.294, "b": 5.725, "c": 7.236}, "sites": [["Ba", "4c", 0.0945, 0.25, 0.0692], ["Gd", "4c", 0.2117, 0.25, 0.6145], ["Gd", "4c", 0.426, 0.25, 0.8953], ["Cu", "4c", 0.34, 0.25, 0.2854], ["O", "4c", 0.401, 0.25, 0.5781], ["O", "8d", 0.0673, 0.5095, 0.6672], ["O", "8d", 0.2278, 0.0068, 0.3524]], "relaxed_in": "r²SCAN+U (U = 3 eV on Cu)", "starting_structure": "a calculated one from the Materials Project", "before_relaxation": {"space_group": "Pnma", "cell": {"a": 12.377, "b": 5.767, "c": 7.337}, "sites": [["Ba", "4c", 0.0938, 0.25, 0.0722], ["Gd", "4c", 0.2124, 0.25, 0.6149], ["Gd", "4c", 0.4259, 0.25, 0.8962], ["Cu", "4c", 0.339, 0.25, 0.2835], ["O", "4c", 0.4001, 0.25, 0.5825], ["O", "8d", 0.0673, 0.5079, 0.6662], ["O", "8d", 0.2276, 0.0059, 0.3545]]}}, "notes_on_the_results": {"notes": ["Relaxed BaGd₂CuO₅: space group Pnma, 36 atoms in the primitive cell, 14.15 Å³ per atom, 7.76 g/cm³", "Neighbours: Ba has 11 O at 2.61 to 3.28 Å. Gd1 has 7 O at 2.34 to 2.38 Å. Gd2 has 7 O at 2.32 to 2.41 Å and 1 Cu at 3.01 Å. Cu has 5 O (2 at 1.98, 2 at 2.02 and 1 at 2.25 Å) and 2 Gd at 2.86 and 3.01 Å [CuO₅ square pyramid]. O1 has 1 Cu at 2.25 Å, 2 Gd at 2.32 and 2.34 Å and 3 Ba (1 at 2.61 and 2 at 2.86 Å). O2 and O3 have 1 Cu at 1.98 to 2.02 Å, 3 Gd at 2.33 to 2.41 Å and 2 Ba at 2.97 to 3.28 Å. The shortest Ba–Cu distance is 3.30 Å, Gd–Gd 3.33 Å, Ba–Gd 3.59 Å and Ba–Ba 3.82 Å.", "Formation energy: −2.989 eV per atom, from bcc Ba (space group Im-3m), ferromagnetic hcp Gd (space group P6_3/mmc), Cu's fitted energy and O₂'s fitted energy.", "Magnetism: antiferromagnetic, with no net moment. Cu spins are parallel out to 5.73 Å, and opposed in all of the Cu–Cu pairs at 5.77 Å and in all at 6.17 Å. Gd spins are opposed in all of the Gd1–Gd2 pairs at 3.33 Å and in none at 3.51 Å. The moments within atomic spheres, whose radii are about 0.4 of each atom's shortest bond and so grow with it, are Gd1 ±6.87, Gd2 ±6.86, Cu ±0.65, O2 ±0.09, O3 ±0.09 μB.", "This is the lowest state found from 60 collinear starts. On the structure relaxed from parallel spins, rougher runs with fewer k-points give the states these energies in meV per Gd or Cu atom, by the share of pairs that are opposed: this order (none of Cu–Cu at 5.12 Å, none at 5.73 Å, all at 5.77 Å, all of Gd1–Gd2 at 3.33 Å and all of Gd2–Gd2 at 3.71 Å), −7.1; none of Cu–Cu at 5.12 Å, none at 5.73 Å, all at 5.77 Å, half of Gd1–Gd2 at 3.33 Å and all of Gd2–Gd2 at 3.71 Å, −6.9; none of Cu–Cu at 5.12 Å, none at 5.73 Å, all at 5.77 Å, none of Gd1–Gd2 at 3.33 Å and all of Gd2–Gd2 at 3.71 Å, −6.6; all of Cu–Cu at 5.12 Å, none at 5.73 Å, all at 5.77 Å, all of Gd1–Gd2 at 3.33 Å and all of Gd2–Gd2 at 3.71 Å, −5.6; Cu opposed to Gd, −2.8; parallel, 0. With the full k-points, and relaxed only where that promised a gain, this state lies 7.1 meV per Gd or Cu atom below parallel spins. Relaxing this order promised next to no gain, so its structure is the one to which the parallel start relaxed. In the rougher runs, another order has nearly this one's energy, and a gap in r²SCAN+U that is about 0.5 eV narrower. The list leaves out further states, from −6.5 up.", "Occupations of the d shells' natural orbitals, out of 1 for each spin, with U = 3 eV on Cu: Cu, majority 1.00 × 2, 0.99 × 2, 0.98 and minority 1.00 × 2, 0.99, 0.98, 0.40.", "These electrons may settle in several states, and this is the lowest that a search found in this cell.", "Band gap (r²SCAN+U): 2.02 eV, indirect, from the zone-boundary point k = (0.5, 0, 0) to a point near k = (0.5, 0.42, 0). The least direct gap is 2.12 eV, at a point near k = (0.5, 0.36, 0). Here k is in the reciprocal axes of the conventional cell."]}, "run_times": {"this_calculation": ["The learned potential PET-OMat, first guess at the structure, which DFT may not use (36 atoms): 17 s on 4 vCPUs (AMD EPYC).", "r²SCAN+U single point, 22 runs (36 atoms, spin-polarised): from 28 s to 1.8 min (both of those: 18 k-points, light settings) on 4 vCPUs, summing to 23 min.", "r²SCAN+U single point, 46 runs (spin-polarised): from 10 s (36 atoms, 18 k-points, light settings) to 94 s (36 atoms, 105 k-points) on 16 vCPUs, summing to 21 min.", "r²SCAN+U search for the lowest filling of the orbitals, 2 runs (36 atoms, 6 k-points, spin-polarised, light settings): 2.2 to 2.5 min each on 4 vCPUs.", "r²SCAN+U relaxation (36 atoms, 16 k-points, spin-polarised, 5 steps): 29 s on 16 vCPUs (AMD EPYC).", "r²SCAN+U single point with band energies, 3 runs (36 atoms, 105 k-points, spin-polarised): from 80 s (bands at 39 k-points) to 3.3 min (bands at 67 k-points) on 16 vCPUs (AMD EPYC), summing to 7.6 min.", "Together these used 9.6 vCPU-hours."]}}